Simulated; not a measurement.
{"formula": "PtP2", "space_group": "Pa-3", "property": "large polarons", "method": {"name": "r²SCAN, by Fröhlich's model and Feynman's solution of it, from the band masses, the Born charges and the vibrations at Γ", "program": "dft", "known_error": "In our tests on six simple semiconductors and halides, the electrons' coupling lay within 20% of the value that follows from measurements in five (listed by Devreese, arXiv:cond-mat/0004497) and was half of it in CuCl (whose measured phonon we took from memory), and holes, edges of d or f bands and compounds of Pb, Bi or Po weren't tested."}, "notes": ["Spin–orbit coupling is left out. Where the edge is made of the p, d or f levels of Pt, it can change a mass severalfold, and the other values change with the mass.", "Masses are in electron masses, at the polar phonons' energy from each band edge, and α is the Fröhlich coupling. The model leaves out short-range forces, which can trap a carrier whatever its α.", "Here k is in the reciprocal vectors of the cell that is given.", "The remaining notes are on the crystal's structure and ground state.", "The gap in r²SCAN is typically 20 to 30% too narrow, by our tests."], "caution": "Some of these results are doubtful; see the notes after them.", "structure": {"cell": {"a": 5.725}, "sites": [["Pt", "4a", 0, 0, 0], ["P", "8c", 0.3901, 0.3901, 0.3901]], "relaxed_in": "r²SCAN", "starting_structure": "a measured one from the Crystallography Open Database"}, "values": {"electron_frohlich_coupling": 0.077, "electron_polaron_binding_meV": 3.1, "electron_polaron_mass_m_e": 0.27, "hole_frohlich_coupling": 0.073, "hole_polaron_binding_meV": 2.9, "hole_polaron_mass_m_e": 0.23, "mean_longitudinal_polar_phonon_meV": 40}, "ground_state": {"method": "r²SCAN", "program": "dft", "energy_above_hull_meV_per_atom": 0, "magnetic_order": "none"}, "notes_on_the_results": {"notes": ["ε∞ is 17.25 and ε₀ is 20.0, and 1/ε∞ − 1/ε₀, as a mean over directions, is 0.00791. The longitudinal polar modes that screen most lie between 38 and 45 meV.", "Electrons, at R: the conductivity mass is 0.27, and α uses ⟨√m⟩² = 0.28, over 4 bands. Summed over the polar modes, α is 0.08, and with a mean phonon of 40 meV the length √(ħ/2mω) is 18.5 Å. The polaron is bound by 3.1 meV, and its mass is 0.27. By direction and band, the masses run from about 0.17 to 1.1 or more, so one mass stands for them only roughly. Another valley, 0.08 eV further from the gap, is left out.", "Holes, at a point near k = (0.39, 0, 0.38): the conductivity mass is 0.23, and α uses ⟨√m⟩² = 0.25. Summed over the polar modes, α is 0.07, and with a mean phonon of 40 meV the length √(ħ/2mω) is 19.6 Å. The polaron is bound by 2.9 meV, and its mass is 0.23. By direction and band, the masses run from about 0.16 to 0.58 or more, so one mass stands for them only roughly.", "With so narrow a calculated gap, ε∞ and a light band's mass can be far off, and the polarons' values with them.", "The remaining notes are on the crystal's structure and ground state.", "Learned potentials relaxed some other structures of this formula and put them higher, and DFT didn't calculate them, so one may still be lower."]}, "run_times": {"this_property": ["r²SCAN DFPT Γ-point phonons, permittivity and Born charges with their ground state (12 atoms, 5×5×5 k-mesh, 8×8×8 k-mesh for the field's response in a reduced basis): 2.5 min on 16 vCPUs (AMD EPYC).", "r²SCAN single point with band energies, 4 runs (12 atoms, 54 k-points): from 5 s to 6 s (both of those: bands at 10 k-points) on 4 vCPUs (AMD EPYC), summing to 23 s.", "r²SCAN single point with band energies (12 atoms, 54 k-points, bands at 196 k-points): 7 s on 16 vCPUs (AMD EPYC).", "Together these used 44 vCPU-minutes."]}}